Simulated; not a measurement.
{"film": "amorphous In–Sn–Zn oxide (In:Sn:Zn = 1:1:1)", "defect": "one added H", "series": "Added H atoms in amorphous In–Sn–Zn oxide (In:Sn:Zn = 1:1:1), from site to site", "method": "Plane-wave PAW DFT in our DFT code, at the one k-point (¼, ¼, ¼) and at the film's own fixed lattice. r²SCAN found the structures, with the middle of a smooth cutoff at 330 eV in the searches and then at 540 eV. HSE06, DD-PBE0 and HISS are single points at those structures, at 510 eV. DD-PBE0 has 1/ε∞ = 0.256 of exact exchange, by the film's calculated ε∞, and HISS is a double range-separated hybrid. An even number of electrons was relaxed without spin, and then tested for a lower magnetic state in r²SCAN, but in the hybrids only at saddles with a narrow gap. \"HSE06, relaxed\" is no single point, but has each structure converged again in HSE06. At each charge DFT relaxed starting structures about the site, and for a full shell that stayed there a learned potential proposed more. The lowest form at the site was taken, which needn't be the lowest in the cell. Where hops were searched, it then settled, step by step, into any lower minimum that it reaches with its electrons kept, either over less than 0.2 eV or, if that minimum is no hop away, by a way no higher than its lowest hop. Values are for the settled form unless they say otherwise. H was searched throughout one sphere, of radius 3.5 Å about an O, so its forms lie at different places. At +1 it's a hydroxyl. At −1 it was searched as H⁻ on metal, and separately as a hydroxyl beside two electrons that metals trap within 4.2 Å of the H, and a level takes the lower of those in each method unless it says otherwise. That second search mostly began by drawing two metals together as the O between them made way, or by making room for a lone pair on any Sn, Sb or Ge. It had no learned potential, hops or settling, so how fast its form arises is unknown, and charge 0 wasn't started from it. A formation energy has the Fermi level at the conduction edge, counts O from ½O₂ and H from ½H₂ at rest, and has Kumagai and Oba's correction for a charge's images. A level (q/q′) is the Fermi level at which those charges tie. Levels are counted from the same method's conduction edge in the perfect cell, with its atoms at rest, so a negative one is in the gap and a positive one in the band. That edge is at Γ, from a 2×2×2 mesh. Electrons that spread over more than a quarter of the atoms are the band's, and give no value. Atoms' shares and charges, lengths and harmonic wavenumbers are r²SCAN's. A free energy adds the ideal gas and three modes for each atom that comes or goes, and no other change in the film's vibrations or edges. To see whether the glass itself had relaxed, each full shell's form was undone, with any missing O put back in the best of up to 25 holes. A form one hop away wasn't, and may include such a gain. It's the end of one of the lowest few hops, and others may end lower. A metal counts as bonded to O and to H within 2.65 and 2.45 Å for In, 2.6 and 2.35 Å for Sn and 2.5 and 2.25 Å for Zn. A bond to O is broken or made if it passes that by 0.15 Å on both sides. Coordinates are in Å from the O, the vacant site, the H or the middle of two H.", "film's_making": "The film is modelled by 6 cubic and periodic cells of 150 atoms, with no surface and no hydrogen of their own. They're fully oxidised (In at +3, Sn at +4, Zn at +2), so no cation dopes them, and they have no carriers. A learned potential cooled each from a melt, at 30 K/ps from 1,900 to 700 K, at no pressure. Its cations began mixed at random, and cells so small can't show whether they would separate. 1 more of this film's cells was dropped for beginning to crystallise. r²SCAN relaxed the cells to zero pressure, though a cube keeps a shear stress, mostly of 1 to 2 GPa, and aged them: it put a vacancy (neutral, and +2) or a proton at each O, or a hydride beside each metal atom, relaxed, undid that and relaxed again, and kept forms that were over 0.04 eV lower with no O–O or metal–metal bond. A wider search can still find lower ones. A sputtered or ALD film isn't made so, and its structure may differ.", "known_errors": "A random sample of defects was repeated, across some tens of amorphous oxides of In or Sn with various other cations. At the same structures, 34 r²SCAN levels differed in VASP by 0.03 eV, and 70 formation energies by 0.05 (root mean squares; 2 and 4% of the gap). From each method's conduction edge, 136 levels lay on average 0.53 eV higher in r²SCAN than in the RPA with G₀W₀'s edge, and 0.38 higher in HSE06 (20 and 14% of G₀W₀'s gap). DD-PBE0's and HISS's differed from the RPA's by 2 and 4% of it (root mean squares), though their gaps are 19 and 23% wider. None of those was a one-electron level, or that of a hydroxyl's own search. At 16 sites in ten oxides with other cations than In, Ga and Zn, about 50% more starts were added to r²SCAN's search for a hydroxyl at −1. Fourteen kept their energy within 0.05 eV. One came out 0.09 eV higher, and one 0.74 lower, which lowers its level by about a third of r²SCAN's gap. The following tests are of the same methods in amorphous In–Ga–Zn oxides. At 34 sites r²SCAN's search was repeated with twice the effort and another seed. Of their 60 forms, 49 kept their energy within 0.05 eV. Seven came out lower, by up to 0.4 eV (about 30% of r²SCAN's gap), and four higher, by up to 0.75. Forms in five compositions were relaxed again in cells eight times as large, in r²SCAN at the lower cutoff and with no new search. Some bare vacancies then gave their electrons to the band, and fell by 0.4 to 1.5 eV (30% of r²SCAN's gap or more), so the small cell can hold forms that a film wouldn't. They were all three neutral ones whose filled level lay within 0.3 eV of the conduction edge, three of 13 from there to 0.7, and seven of nine at +1 within 0.6, but none of 13 deeper forms. With electrons kept at the defect, 39 levels moved by 0.05 eV (root mean square; 4% of that gap), and 81 formation energies by 0.06, but 20 others, in which more than five atoms move over 0.5 Å, by 0.18 (15%). Those tests were made before the hydroxyl was searched at −1. With about twice the starts its energy stayed within 0.05 eV at 17 of 24 sites, fell at six, by up to 0.3 eV (about 25% of r²SCAN's gap), and rose at one, by 0.4. A site then also starts from the whole cell's other minima, which lowered about one in eight, by a median of 0.3 eV and up to 1.2. Others may be missed by as much. In cells eight times as large, 20 forms with two electrons trapped beside one H were relaxed again too. Five of the nine whose filled level lay over r²SCAN's conduction edge or within 0.3 eV of it gave them to the band, but none of 11 deeper ones. With their electrons kept, their levels moved by 0.05 eV (root mean square; 3% of r²SCAN's gap). With the hydroxyl, 13 r²SCAN levels differed in VASP by 0.02 eV (2% of the gap), and 11 lay on average 0.57 eV over the RPA's, HSE06's 0.36 over, DD-PBE0's 0.04 under and HISS's 0.06 over (19, 12, 1 and 2% of G₀W₀'s gap). The correction for images puts its whole charge at the H, which by a model of two point charges lowers its level by about 0.02 eV.", "lab_check": "Nothing that this method gives for defects in this film has been checked against measurements. Against six measured amorphous oxides with Sn or Mg, HSE06's gaps were on average 31% too narrow, and HISS's and DD-PBE0's 12 and 15% off (root mean squares). What follows is of the same method in oxides of In, Ga and Zn alone. We found no measured thermodynamic level or formation energy of this defect in an amorphous film, so those and their trends with composition are unchecked. r²SCAN and HSE06 make H a shallow donor in crystalline ZnO, In₂O₃ and β-Ga₂O₃, as H or muonium is observed to be, while DD-PBE0 and HISS put its (+1/−1) level 0.3 eV under β-Ga₂O₃'s conduction edge. In dense amorphous InGaZnO₄ each method makes the lowest H⁺ stabler than the lowest H⁻ up to the conduction edge, in all eight cells, and in HSE06 no neutral atom was stable at any of 58 sites, as measured carriers and muons imply. A hydroxyl beside two trapped electrons, which was searched after that check, is stabler than the cell's lowest H⁺ at the edge in one of them in DD-PBE0 and HISS, and in none in r²SCAN or HSE06. With no bar set, H⁻'s filled level there (at the 50 or so sites where it stood out from the valence band) was on average 27% shallower in HSE06 than a measured state that grows with H but may be OH's, and 3 to 6% deeper in HISS and DD-PBE0. Five of hydrogen's harmonic wavenumbers in crystalline ZnO and In₂O₃ were 5.3% from measured ones in r²SCAN (root mean square, with the stretches' anharmonicity taken out), which just misses our bar of 5%. HSE06's gap of amorphous InGaZnO₄ is 21% under measured ones, and DD-PBE0's and HISS's are 8 to 9% over.", "cell": {"atoms": "In20 Sn20 Zn20 O90", "side_Å": 12.32, "film's_density_g/cm³": 6.49}, "site": "cell 4, site 146, an O that was chosen at random, apart from its cell's others", "cell's_gap_eV": {"r²SCAN": 1.08, "HSE06": 2.17, "DD-PBE0": 2.92, "HISS": 3.11, "HSE06, relaxed": 2.24}, "calculated_static_permittivity_in_the_correction": 15.0, "charges": [{"charge": "+1", "starting_structures": "54, of which 14 went to another place or bonding", "hydrogen_is": "a hydroxyl", "hydrogen": [{"nearest_O_Å": 0.994, "next_O_Å": 1.75, "between_those_O_Å": 2.73, "nearest_O's_metals": "Sn at 2.10 Å (6 O), Zn at 2.12 Å (5 O), Zn at 2.22 Å (5 O)", "Bader_charge_e": 0.62}], "from_the_chosen_site_Å": 5.89, "film's_change": {"furthest_move": "O by 0.25 Å"}, "atoms_within_3.5_Å_xyz": "H 0.00 0.00 0.00; O 0.27 -0.05 0.95; O -0.67 -0.09 -1.61; Zn -0.28 -2.07 1.26; O -0.55 2.35 -0.41; O 0.92 -1.99 -1.18; Sn -0.74 1.59 1.79; Zn 2.39 -0.71 0.93; O -1.88 -2.10 0.17; O 2.21 0.82 -1.78; O -2.51 0.80 1.38; Sn -1.03 -2.24 -1.71; Sn 0.98 -0.24 -2.87; Sn -1.95 1.53 -1.82; In 1.88 2.49 -0.44; Zn -3.27 -0.62 0.32; O 1.59 -2.36 1.76; O 0.92 2.70 1.78; O 3.02 1.20 0.91", "H's_wavenumbers_cm⁻¹": [3177, 1167, 969], "formation_energy_eV": {"r²SCAN": -1.55, "HSE06": -1.41, "DD-PBE0": -1.09, "HISS": -1.03, "HSE06, relaxed": -1.34}, "of_which_the_images'_correction_in_r²SCAN_eV": 0.1, "to_add_for_a_free_energy_eV": {"for its H, against 0.05 bar of H₂": {"100 °C": 0.45, "250 °C": 0.57}}}, {"charge": "0", "searched_without": "any start from the hydroxyl beside trapped electrons, which with one electron may be a form too, and the lowest", "starting_structures": "2, of which 1 trapped their charge elsewhere in the film and 1 gave electrons to the conduction band", "no_form": "r²SCAN found none here, and the hybrids weren't tried."}, {"charge": "−1", "searched_as": "H⁻ on metal", "starting_structures": "45, of which 8 went to another place or bonding and 12 gave electrons to the conduction band", "hydrogen_is": "H on metal", "hydrogen": [{"nearest_O_Å": 2.37, "its_metals": "Sn at 1.70 Å (5 O)", "Bader_charge_e": -0.34}], "from_the_chosen_site_Å": 2.99, "film's_change": {"furthest_move": "O by 1.79 Å", "move_over_0.5_Å": "5 O, 1 In and 1 Zn", "bonds_broken": "3 In–O, 1 Sn–O and 3 Zn–O", "bonds_made": "4 In–O, 1 Sn–O and 3 Zn–O"}, "atoms_within_3.5_Å_xyz": "H 0.00 0.00 0.00; Sn 0.04 -1.11 1.29; O -1.72 0.57 -1.53; In -0.12 -0.28 -2.45; O -0.19 2.20 1.27; O 1.69 -2.04 0.38; O -1.61 -0.01 2.30; In -1.35 2.41 -0.59; O 1.80 -0.98 -2.17; O 1.21 0.24 2.76; O 2.90 1.03 -0.35; O -1.09 -2.77 1.01; O -0.69 -2.35 -1.98; O 0.85 1.57 -2.62; In 1.68 2.75 0.41; Sn 3.21 -1.13 -0.72", "H's_wavenumbers_cm⁻¹": [1928, 738, 550], "formation_energy_eV": {"r²SCAN": 1.24, "HSE06": 1.07, "DD-PBE0": 0.72, "HISS": 0.6, "HSE06, relaxed": 1.02}, "of_which_the_images'_correction_in_r²SCAN_eV": 0.04, "a_lower_form_one_hop_away": {"hop": "from H on metal to a hydroxyl", "barrier_in_r²SCAN_eV": 0.34, "formation_energy_eV": {"r²SCAN": 1.02, "HSE06": 0.78, "DD-PBE0": 0.45, "HISS": 0.45, "HSE06, relaxed": 0.75}}}, {"charge": "−1", "searched_as": "a hydroxyl beside two trapped electrons", "starting_structures": "114, of which 76 gave electrons to the conduction band, 8 went to another place or bonding and 6 trapped their charge elsewhere in the film", "hydrogen_is": "a hydroxyl", "hydrogen": [{"nearest_O_Å": 0.976, "next_O_Å": 1.98, "between_those_O_Å": 2.85, "nearest_O's_metals": "Zn at 1.95 Å (4 O), In at 2.27 Å (6 O), In at 2.44 Å (5 O)", "Bader_charge_e": 0.6}], "trapped_electrons": {"of_the_highest_filled_level": "Sn with 4 O has 33% (and gains 1.02 e)"}, "from_the_chosen_site_Å": 3.37, "film's_change": {"furthest_move": "O by 1.57 Å", "move_over_0.5_Å": "4 O, 1 In and 1 Zn", "bonds_broken": "3 In–O, 1 Sn–O and 2 Zn–O", "bonds_made": "4 In–O, 1 Sn–O and 2 Zn–O"}, "atoms_within_3.5_Å_xyz": "H 0.00 0.00 0.00; O 0.42 -0.06 -0.88; O 0.10 -0.50 1.91; Zn -0.81 -2.02 1.06; Zn -0.85 -0.16 -2.35; Sn 1.17 1.33 2.08; In 2.52 -0.89 -0.72; O -0.40 2.81 -0.31; In 1.15 2.20 -1.45; O -2.43 1.44 1.41; O 2.90 0.20 1.28; O -2.60 -1.75 0.52; O -1.92 1.60 -2.29; O 2.96 1.28 -1.17; Sn -2.41 2.45 -0.40", "H's_wavenumbers_cm⁻¹": [3514, 935, 745], "trapped_electrons'_Kohn–Sham_level_eV": {"r²SCAN": -0.22, "HSE06": -0.81, "DD-PBE0": -1.51, "HISS": -1.36, "HSE06, relaxed": -0.9}, "formation_energy_eV": {"r²SCAN": 0.6, "HSE06": 0.3, "DD-PBE0": -0.04, "HISS": -0.12, "HSE06, relaxed": 0.27}, "of_which_the_images'_correction_in_r²SCAN_eV": 0.06, "relaxed_at_+1,_in_r²SCAN_at_the_lower_cutoff": {"over_the_form_given_at_+1_eV": 0.65, "film's_furthest_atom_from_its_first_place_Å": 1.31}}], "level_(+1/−1)_from_the_conduction_edge_eV": {"r²SCAN": 1.08, "HSE06": 0.86, "DD-PBE0": 0.53, "HISS": 0.46, "HSE06, relaxed": 0.81}, "that_level_with_each_form_at_−1_eV": {"searched as H⁻ on metal": {"r²SCAN": 1.39, "HSE06": 1.24, "DD-PBE0": 0.91, "HISS": 0.81, "HSE06, relaxed": 1.18}, "searched as a hydroxyl beside two trapped electrons": {"r²SCAN": 1.08, "HSE06": 0.86, "DD-PBE0": 0.53, "HISS": 0.46, "HSE06, relaxed": 0.81}}, "that_level_with_the_lower_forms_one_hop_away_eV": {"r²SCAN": 1.08, "HSE06": 0.86, "DD-PBE0": 0.53, "HISS": 0.46, "HSE06, relaxed": 0.81}, "stable_charge_at_the_conduction_edge,_before_any_hop": {"r²SCAN": "+1", "HSE06": "+1", "DD-PBE0": "+1", "HISS": "+1", "HSE06, relaxed": "+1"}, "those_methods_agree_on_it": true, "notes": ["At charge +1, it settled outside the places or the bonding that were searched, and the values are for where it went.", "In the first form at −1, the film doesn't go back once the defect is undone, but in r²SCAN stays 1.25 eV over where it began.", "In the second form at −1, in r²SCAN, the highest filled level lies over the conduction edge or within 0.3 eV of it, so in a larger cell the band may take its electrons.", "In the second form at −1, the film doesn't go back once the defect is undone, but in r²SCAN stays 1.25 eV over where it began."], "note_on_the_runs": "A run of rough relaxations has up to four, with the time of all and the steps of the longest.", "run_times": ["rough r²SCAN relaxations of a search, in our DFT code, 64 runs (150 to 151 atoms): 56 to 1,839 s each on 4 vCPUs (AMD EPYC, Intel Xeon).", "relaxations with a learned potential, and not DFT, 2 runs (151 atoms): 7 s each on one shared H100.", "r²SCAN relaxation and single point, in our DFT code, 6 runs (150 to 151 atoms): 147 to 468 s each on 8 vCPUs (AMD EPYC, Intel Xeon).", "single points in HSE06, DD-PBE0, HISS, with the search for lower states, in our DFT code, 3 runs (151 atoms): 770 to 1,203 s each on 16 vCPUs (AMD EPYC, Intel Xeon).", "HSE06 relaxation and single point, in our DFT code, 3 runs (151 atoms): 769 to 1,416 s each on 16 vCPUs (Intel Xeon).", "r²SCAN force constants by finite differences, in our DFT code, 3 runs (151 atoms): 173 to 523 s each on 8 vCPUs (AMD EPYC, Intel Xeon).", "the molecule H₂ in each method, in our DFT code (2 atoms): 73 s on one H200.", "single points in HSE06, DD-PBE0, HISS, with the search for lower states, in our DFT code (150 atoms): 41 s on one H100.", "HSE06 relaxation and single point, in our DFT code (150 atoms): 21 s on one H100.", "single points in r²SCAN, HSE06, DD-PBE0, HISS, with the search for lower states, in our DFT code (150 atoms): 2,543 s on 32 vCPUs (Intel Xeon).", "single points in HSE06, with the search for lower states, in our DFT code (150 atoms): 622 s on 32 vCPUs (AMD EPYC)."]}